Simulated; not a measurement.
{"formula": "LiSr2(CN2)I3", "space_group": "Fd-3m", "property": "band gap under pressure", "method": {"name": "r²SCAN, from cells of slightly less and more volume with the shape and atoms relaxed, at 0 K", "program": "dft", "known_error": "In our tests of r²SCAN on nine mostly stiff crystals without moments, the gap's dE/d ln V was on average 1.0 eV from the measured one and its dE/dP 7 meV per GPa, though a soft crystal's error per GPa can be many times that."}, "notes": ["The slopes leave out spin–orbit coupling, which can change them.", "The remaining notes are on the crystal's structure and ground state.", "The gap in r²SCAN is typically 20 to 30% too narrow, by our tests.", "With spin–orbit coupling a gap in r²SCAN is usually too narrow, so it needn't be nearer the real one than the gap without."], "caution": "Some of these results are doubtful; see the notes after them.", "values": {"gap_slope_with_pressure_meV_per_GPa": 8.7, "gap_slope_with_log_volume_eV": -0.32, "least_direct_gap_slope_with_log_volume_eV": -0.47, "hydrostatic_bulk_modulus_GPa": 36.8}, "structure": {"origin_choice": 2, "cell": {"a": 15.328}, "sites": [["Li", "16c", 0, 0, 0], ["Sr", "32e", 0.283, 0.283, 0.283], ["C", "16d", 0.5, 0.5, 0.5], ["N", "32e", 0.4536, 0.4536, 0.4536], ["I", "48f", 0.3235, 0.125, 0.125]], "relaxed_in": "r²SCAN", "starting_structure": "a measured one from the Crystallography Open Database"}, "ground_state": {"method": "r²SCAN", "program": "dft", "energy_above_hull_meV_per_atom": 0, "band_gap_eV": 4.7, "band_gap_with_spin_orbit_eV": 4.48, "magnetic_order": "none"}, "notes_on_the_results": {"notes": ["With 2% less and more volume (steps of 0.02 in ln V), and the shape and atoms relaxed, the pressure changes by +0.77 and −0.70 GPa, which is a bulk modulus of 36.8 GPa.", "The r²SCAN gap changes by +5 meV when squeezed and by −7 meV when stretched, so dE/d ln V is −0.32 eV and dE/dP is 8.7 meV per GPa.", "The least direct gap changes by +8 meV when squeezed and by −10 meV when stretched, so its dE/d ln V is −0.47 eV and its dE/dP is 12.8 meV per GPa.", "A slope of under 1 eV in the volume is within the method's error, so even its sign is unsure.", "The remaining notes are on the crystal's structure and ground state.", "The ground state's band edges weren't searched for again with spin–orbit coupling, so its gap with that may be too wide."]}, "run_times": {"this_property": ["r²SCAN relaxation in a fixed cell, 3 runs (36 atoms, 4×4×4 k-mesh): from 18 s (1 step) to 31 s (4 steps) on 16 vCPUs (AMD EPYC), summing to 78 s.", "r²SCAN single point with band energies, 3 runs (36 atoms, 16 k-points, bands at 16 k-points): 13 to 14 s each on 16 vCPUs (AMD EPYC), summing to 41 s.", "Together these used 32 vCPU-minutes."]}}